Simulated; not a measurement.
{"formula": "V6MnCo", "space_group": "P4/mmm", "property": "relaxed structure and formation energy", "method": {"name": "r²SCAN", "program": "dft", "known_error": "On magnetic metals in our tests, it missed measured formation enthalpies by 0.08 eV per atom and volumes by 2% on average. Its competing phases and elements may have used any of our builds. Put on one zero, their energies agreed within 0.13 meV per atom in nine of ten, but about one magnetic run in fifty ended in another state."}, "notes": ["A learned potential took the relaxation's first steps, and DFT finished it. No distortion of lower symmetry was looked for, except any that an order of spins or orbitals brings, so the crystal may be unstable against one.", "The hull is built from a list of measured and predicted phases of these elements, in the same method. Most of those were relaxed by a learned potential and then loosely by DFT, which in a few left the potential's cell as it was.", "In our tests the cohesive energies of 22 transition metals missed by 0.4 eV per atom on average, and a compound carries its elements' errors in proportion.", "The states at the Fermi level are averaged over about 0.1 eV.", "A label such as V1 counts that element's sites, in the structure's order.", "The formation energy is relative to bcc V, antiferromagnetic δ-Mn (lower in r²SCAN than its usual form) and ferromagnetic fcc Co (lower in r²SCAN than its usual form).", "Our list of phases has no other structure of this formula, so none was compared.", "r²SCAN puts the magnetic metals Cr, Fe and Co too low in energy beside many of their compounds, so one that has been made can seem unstable, most of all where that element is among its competing phases. In our tests, the formation energies of CoSb, Co₂P, Zr₂Co, HfCo₂, FeGe, FeSi and Cr₃Si lay about 0.1 to 0.2 eV per atom above measured ones, but those of Pt's alloys with Cr or Fe (CrPt₃, FePt, FePt₃ and Fe₃Pt) lay about as far below.", "r²SCAN can give a metal moments that are too large, or that the real one lacks, and can choose the wrong order."], "structure": {"cell": {"a": 4.13, "c": 5.855}, "sites": [["V", "1a", 0, 0, 0], ["V", "1d", 0.5, 0.5, 0.5], ["V", "4i", 0, 0.5, 0.2514], ["Mn", "1b", 0, 0, 0.5], ["Co", "1c", 0.5, 0.5, 0]], "relaxed_in": "r²SCAN", "before_relaxation": {"source": "a calculated one from the Open Quantum Materials Database", "space_group": "P4/mmm", "cell": {"a": 4.109, "c": 5.801}, "sites": [["V", "1a", 0, 0, 0], ["V", "1d", 0.5, 0.5, 0.5], ["V", "4i", 0, 0.5, 0.2533], ["Mn", "1b", 0, 0, 0.5], ["Co", "1c", 0.5, 0.5, 0]]}}, "values": {"formation_energy_eV_per_atom": -0.085, "energy_above_hull_meV_per_atom": 51, "cohesive_energy_eV_per_atom": 4.58, "band_gap_eV": 0.0, "states_at_fermi_level_per_eV_per_atom": 0.58, "unenhanced_sommerfeld_coefficient_mJ_per_K2_per_mol_of_atoms": 1.36, "density_g_per_cm3": 6.97, "volume_Å3_per_atom": 12.49, "magnetic_order": "ferrimagnetic", "kind_of_order_is_decided_in_this_method": true, "net_moment_μB_per_formula_unit": 1.39, "dimensions_of_bonding": 3, "is_polar": false, "nearest_neighbours_Å": {"V–Mn": 2.53, "V–V": 2.53, "V–Co": 2.54}, "neighbours": {"V1": "8 V at 2.54 Å, 4 Co at 2.92 Å and 2 Mn at 2.93 Å", "V2": "8 V at 2.53 Å, 4 Mn at 2.92 Å and 2 Co at 2.93 Å", "V3": "10 V (4 at 2.53 to 2.54 and 6 at 2.91 to 2.94 Å), 2 Mn at 2.53 Å and 2 Co at 2.54 Å", "Mn": "14 V (8 at 2.53, 4 at 2.92 and 2 at 2.93 Å)", "Co": "14 V (8 at 2.54, 4 at 2.92 and 2 at 2.93 Å)"}, "lowest_mixture_of_other_formulas": [{"formula": "V3Co", "space_group": "Pm-3n", "share_of_atoms": 0.5, "formation_energy_eV_per_atom": -0.16, "structure_is_from": "the Materials Project"}, {"formula": "VMn", "space_group": "Pm-3m", "share_of_atoms": 0.25, "formation_energy_eV_per_atom": -0.224, "structure_is_from": "the Materials Project"}, {"formula": "V", "share_of_atoms": 0.25}], "energy_above_that_mixture_meV_per_atom": 51}, "run_times": {"relaxation_and_ground_state": ["The learned potential PET-OMat, first guess at the structure, which DFT may not use (8 atoms): 9 s on 4 vCPUs (Intel Xeon).", "r²SCAN single point, 2 runs (8 atoms, spin-polarised): 34 s (96 k-points) and 34 s (256 k-points, light settings) on 4 vCPUs (AMD EPYC).", "r²SCAN single point (16 atoms, 432 k-points, spin-polarised): 58 s on 16 vCPUs (AMD EPYC).", "r²SCAN relaxation, 8 runs (spin-polarised): from 10 s (8 atoms, 360 k-points, 8 steps) to 38 s (16 atoms, 200 k-points, 6 steps) on 16 vCPUs (AMD EPYC), summing to 3.0 min.", "r²SCAN relaxation (8 atoms, 392 k-points, 6 steps): 11 s on 4 vCPUs (AMD EPYC).", "r²SCAN single point, 70 runs: from 6 s (8 atoms, 288 k-points, light settings) to 79 s (8 atoms, 288 k-points, spin-polarised, light settings) on 4 vCPUs, summing to 31 min.", "r²SCAN single point, 7 runs (16 atoms, spin-polarised): from 10 s (144 k-points, light settings) to 17 s (432 k-points) on 16 vCPUs (AMD EPYC), summing to 91 s.", "r²SCAN relaxation (16 atoms, 200 k-points, spin-polarised, 6 steps): 3.6 min on 16 vCPUs (AMD EPYC).", "r²SCAN single point with band energies (16 atoms, 432 k-points, bands at 125 k-points, spin-polarised): 31 s on 16 vCPUs (AMD EPYC).", "Together these used 4.8 vCPU-hours."]}}